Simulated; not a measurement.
{"material": "NaAg2", "space_group": "Fd-3m (227)", "method": "Plane-wave PAW DFT in our DFT code, on a perfect, fully ordered crystal, which may really be disordered, or stable only at another pressure or temperature. The main method, r²SCAN, relaxed it at 0 K within its space group, and searched its primitive cell for a lower electronic or magnetic state. Its Fermi surface is in r²SCAN, PBEsol, LAK (the meta-GGA of Lebeda, Aschebrock and Kümmel), HSE06 and r²SCAN with spin–orbit coupling, all from that structure and any moments, with no further search. Spin–orbit coupling is left out unless it's named. The interpolated bands were cut into sheets at a row of energies, for a thermal mean at 295 K, and Chambers's formula was summed over the electrons' semiclassical orbits on them, without magnetic breakdown. Except in any section on phonons, the scattering isn't calculated. Every state is assumed to have either the same mean free path λ or the same relaxation time, whose size then cancels from the weak-field Hall coefficient.", "definitions": "The Hall tensor R is that of E = (R B) × J, and is negative for electrons. Its mean is a third of its trace. The Hall density is 1/|eR|, from that mean, and counts the carriers only for a single round pocket. ρλ is the resistivity times an equal path, and its mean is that of the mean conductivity. The Hall mobility is the size of the mean R over the mean resistivity, so in an anisotropic metal it mixes directions. It's left out where the anisotropy is extreme, or puts it above the mobility for every choice of axes. The ballistic conductance is per area of the named plane. x lies along a, y in the plane of a and b, and z at right angles to both.", "tests": "Our tests, as shares of a Hall tensor's largest component (or of 0.5e-10 m³/C, if that is more), for assumed scattering: in the main method, finer meshes and sheets moved about 4,000 metals' tensors at 0 K by a median 0.3%, about one in 100 by over 10%, and the worst by 56%. Our own sum over the triangles stands in for the orbits where the usual sheets failed, where ρλ differs over tenfold between directions, or where the tensors at 0 and 295 K lie very far apart. In PBEsol, VASP with BoltzTraP2 repeated 131 cells of up to 8 atoms within a median 2.5% for equal paths and 5% for equal times, though a tenth were over about 20% off, and the worst 73%. The finer settings moved the mean transverse magnetoresistance at 100 T nm by a median 0.3% of itself and up to 20%, where it's over 0.001%. HSE06's k-mesh is twice as coarse as the others', and neither it nor the phonons' meshes were tested.", "lab_check": "Our Hall coefficients missed their lab check, which was fixed beforehand for equal paths. In 15 nonmagnetic compounds at room temperature, two of them silicides and none an aluminide, the main method's differed from the measured ones by a median 59%, with one sign wrong, and 5 of 14 elements' signs were wrong too. For equal times the compounds' differed by 57%, with no sign wrong. With the phonons' own scattering they differed by 39%, with no sign wrong, in the 14 that gave a value. Most of the measurements are of films or were read off figures, and three doubtful ones were left out. Other studies of three of our worst misses, which we looked for only afterwards, differ from those used by up to tenfold and lie nearer to ours, so these figures may overstate our errors up to twofold.", "series": ["Crystals in Fd-3m with 2 Na and 4 X in the primitive cell: Hall coefficients"], "with_the_phonons'_scattering": "Its phonons weren't calculated, so its stability is unchecked too.", "Hall_coefficient_at_295_K_for_assumed_scattering_1e-10_m3_C": {"r²SCAN": {"equal_mean_free_paths": -1.71, "equal_relaxation_times": -1.07}, "PBEsol": {"equal_mean_free_paths": -1.73, "equal_relaxation_times": -1.23}, "LAK": {"equal_mean_free_paths": -1.66, "equal_relaxation_times": -1.05}, "HSE06": {"equal_mean_free_paths": -1.76, "equal_relaxation_times": -1.43}, "r²SCAN with spin–orbit coupling": {"equal_mean_free_paths": -1.71, "equal_relaxation_times": -1.08}}, "its_mean_for_equal_paths": {"sign": "All 5 methods with a value have it negative, though they share that assumption.", "range_across_methods_1e-10_m3_C": 0.1, "as_percent_of_their_mean_size": 5.8}, "from_that_mean": {"r²SCAN": {"sign": "as of electrons", "Hall_density_1e22_per_cm3": 3.65, "Hall_density_per_atom": 0.755, "Hall_mobility_for_each_nm_of_path_cm2_V_s": 1.25}, "PBEsol": {"sign": "as of electrons", "Hall_density_1e22_per_cm3": 3.62, "Hall_density_per_atom": 0.749, "Hall_mobility_for_each_nm_of_path_cm2_V_s": 1.24}, "LAK": {"sign": "as of electrons", "Hall_density_1e22_per_cm3": 3.75, "Hall_density_per_atom": 0.777, "Hall_mobility_for_each_nm_of_path_cm2_V_s": 1.25}, "HSE06": {"sign": "as of electrons", "Hall_density_1e22_per_cm3": 3.55, "Hall_density_per_atom": 0.734, "Hall_mobility_for_each_nm_of_path_cm2_V_s": 1.27}, "r²SCAN with spin–orbit coupling": {"sign": "as of electrons", "Hall_density_1e22_per_cm3": 3.64, "Hall_density_per_atom": 0.754, "Hall_mobility_for_each_nm_of_path_cm2_V_s": 1.24}}, "by_band_in_r²SCAN_for_equal_paths": {"about": "The bands near the Fermi level, upwards in energy, but for those with next to no part. Two that a screw axis sticks together on a face of the zone count as one.", "bands": [{"percent_of_the_conductivity": 4.3, "part_of_the_mean_Hall_coefficient_1e-10_m3_C": 0.466}, {"percent_of_the_conductivity": 42.3, "part_of_the_mean_Hall_coefficient_1e-10_m3_C": 1.99}, {"percent_of_the_conductivity": 53.4, "part_of_the_mean_Hall_coefficient_1e-10_m3_C": -4.17}]}, "magnetoresistance": {"about": "The rise of the resistivity in a field, in % and to no finer than 0.001, for equal paths. It depends only on the field times the path. A mean is over fields and currents along x, y and z. These values have no lab check.", "transverse_mean": {"r²SCAN": {"100 T nm": 1.2, "1000 T nm": 36.0}, "PBEsol": {"100 T nm": 1.1, "1000 T nm": 36.0}, "LAK": {"100 T nm": 1.2, "1000 T nm": 35.0}, "HSE06": {"100 T nm": 1.1, "1000 T nm": 35.0}, "r²SCAN with spin–orbit coupling": {"100 T nm": 1.1, "1000 T nm": 36.0}}, "longitudinal_mean": {"r²SCAN": {"100 T nm": 0.41, "1000 T nm": 22.0}, "PBEsol": {"100 T nm": 0.42, "1000 T nm": 22.0}, "LAK": {"100 T nm": 0.4, "1000 T nm": 21.0}, "HSE06": {"100 T nm": 0.41, "1000 T nm": 22.0}, "r²SCAN with spin–orbit coupling": {"100 T nm": 0.41, "1000 T nm": 22.0}}}, "Fermi_surface": {"r²SCAN": {"rho_lambda_1e-16_ohm_m2": 13.7, "mean_speed_1e5_m_s": 10.4, "ballistic_conductance_1e15_S_m2": {"(001)": 0.556, "(110)": 0.547, "(111)": 0.531}}, "PBEsol": {"rho_lambda_1e-16_ohm_m2": 13.9, "mean_speed_1e5_m_s": 10.1, "ballistic_conductance_1e15_S_m2": {"(001)": 0.548, "(110)": 0.54, "(111)": 0.523}}, "LAK": {"rho_lambda_1e-16_ohm_m2": 13.3, "mean_speed_1e5_m_s": 10.8, "ballistic_conductance_1e15_S_m2": {"(001)": 0.574, "(110)": 0.563, "(111)": 0.549}}, "HSE06": {"rho_lambda_1e-16_ohm_m2": 13.9, "mean_speed_1e5_m_s": 11.6, "ballistic_conductance_1e15_S_m2": {"(001)": 0.551, "(110)": 0.542, "(111)": 0.527}}, "r²SCAN with spin–orbit coupling": {"rho_lambda_1e-16_ohm_m2": 13.8, "mean_speed_1e5_m_s": 10.4, "ballistic_conductance_1e15_S_m2": {"(001)": 0.554, "(110)": 0.545, "(111)": 0.529}}}, "at_0_K": {"Hall_coefficient_1e-10_m3_C": {"r²SCAN": {"equal_mean_free_paths": -1.72, "equal_relaxation_times": -1.07}}, "largest_change_of_a_component_with_finer_meshes_and_sheets_in_r²SCAN": {"equal_mean_free_paths": {"1e-10_m3_C": 0.002, "percent_of_the_largest_component": 0.1}, "equal_relaxation_times": {"1e-10_m3_C": 0.002, "percent_of_the_largest_component": 0.2}}}, "copper_calculated_likewise": {"Hall_coefficient_at_295_K_1e-10_m3_C": {"with_the_phonons'_scattering": {"r²SCAN": -0.399, "PBEsol": -0.389, "RPBE": -0.477}, "equal_mean_free_paths": {"r²SCAN": -0.357, "PBEsol": -0.358, "LAK": -0.35, "HSE06": -0.375}, "equal_relaxation_times": {"r²SCAN": -0.452, "PBEsol": -0.453, "LAK": -0.444, "HSE06": -0.472}}, "transverse_magnetoresistance_at_100_T_nm_percent": {"r²SCAN": 0.027, "PBEsol": 0.027, "LAK": 0.027, "HSE06": 0.028}}, "structure_in_r²SCAN": {"conventional_cell": {"lengths_A": [7.9213, 7.9213, 7.9213], "angles_deg": [90.0, 90.0, 90.0]}, "primitive_vectors_A": [[0.0, 3.9606, 3.9606], [3.9606, 0.0, 3.9606], [3.9606, 3.9606, 0.0]], "fractional_sites": [["Na", 0.75, 0.75, 0.75], ["Na", 0.5, 0.5, 0.5], ["Ag", 0.125, 0.125, 0.125], ["Ag", 0.125, 0.125, 0.625], ["Ag", 0.125, 0.625, 0.125], ["Ag", 0.625, 0.125, 0.125]]}, "run_times": ["r²SCAN relaxation of the crystal, with a search for lower electronic states, in our DFT code (6 atoms): 52 s on 32 vCPUs (Intel Xeon).", "r²SCAN Fermi sheets at 295 K, with their orbits in a magnetic field, in our DFT code (6 atoms): 270 s on 16 vCPUs (Intel Xeon).", "r²SCAN Fermi sheets at 0 K, with their orbits in a magnetic field, in our DFT code, 2 runs (6 atoms): 26 to 52 s each on 16 vCPUs (AMD EPYC, Intel Xeon).", "PBEsol Fermi sheets at 295 K, with their orbits in a magnetic field, in our DFT code (6 atoms): 132 s on 16 vCPUs (Intel Xeon).", "LAK Fermi sheets at 295 K, with their orbits in a magnetic field, in our DFT code (6 atoms): 169 s on 16 vCPUs (Intel Xeon).", "HSE06 Fermi sheets at 295 K, with their orbits in a magnetic field, in our DFT code (6 atoms): 344 s on 16 vCPUs (Intel Xeon).", "r²SCAN with spin–orbit coupling Fermi sheets at 295 K, with their orbits in a magnetic field, in our DFT code (6 atoms): 139 s on 16 vCPUs (Intel Xeon)."]}